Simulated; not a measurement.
{"formula": "Sc8RuZn2", "space_group": "C2/m", "property": "magnetic ground state among collinear orders", "method": {"name": "r²SCAN", "program": "dft", "known_error": "On metals with no moment on V to Ni or in an f shell in our tests, it told rightly whether a magnet has a net moment or is an antiferromagnet in 4 of 7, gave moments to 7 of 18 that have no magnetic order, and made weak magnets' moments several times too large. Its competing phases and elements may have used any of our builds. Put on one zero, their energies agreed within 0.13 meV per atom in nine of ten, but about one magnetic run in fifty ended in another state."}, "notes": ["The moments are spins alone, and a site's is that within a sphere whose radius is about 0.4 of its atom's shortest bond.", "A label such as Sc1 counts that element's sites, in the structure's order.", "The polarisation is averaged over about 0.1 eV."], "caution": "Some of these results are doubtful; see the notes after them.", "structure": {"cell": {"a": 16.03, "b": 4.826, "c": 6.315, "beta": 109.76}, "sites": [["Sc", "4i", 0.0918, 0, 0.438], ["Sc", "4i", 0.161, 0, 0.9651], ["Sc", "4i", 0.3057, 0, 0.7034], ["Sc", "4i", 0.4765, 0, 0.213], ["Ru", "2a", 0, 0, 0], ["Zn", "4i", 0.3194, 0, 0.2944]], "relaxed_in": "r²SCAN", "starting_structure": "a calculated one from the Alexandria database"}, "values": {"magnetic_order": "ferromagnetic", "kind_of_order_is_decided_in_this_method": false, "net_moment_μB_per_formula_unit": 1.15, "magnetisation_T": 0.058, "site_moments_μB": {"Sc1": 0.18, "Sc2": -0.03, "Sc3": 0.08, "Sc4": 0.07}, "spin_polarisation_at_fermi_level_percent": 26, "list_of_orders": [{"order": "parallel spins", "energy_meV_per_magnetic_atom": 0}, {"order": "spins opposed in all of the Sc1–Sc1 pairs at 5.31 Å", "energy_meV_per_magnetic_atom": 3.8}, {"order": "no moments", "energy_meV_per_magnetic_atom": 21}]}, "ground_state": {"method": "r²SCAN", "program": "dft", "energy_above_hull_meV_per_atom": 15}, "notes_on_the_results": {"notes": ["By their coarse meshes of k-points, the list's energies can be several meV off.", "The magnetic order is undecided, since the lowest states are too close to rank with confidence. One of them has opposed spins and no net moment, and the values are for another. DFT often gives a metal weak moments that the real one lacks, so this one's may not be real.", "No state is clearly lower than this one, of those found from 13 collinear starts. The list's distances and energies, per magnetic atom, are from rougher runs with fewer k-points, on the structure relaxed from parallel spins. With the two compared states relaxed and with the full k-points, the best other state lies 3.4 meV per magnetic atom higher. One rougher run, whose opposed spins are slight within the atomic spheres, ended 2.1 meV per magnetic atom above parallel spins, and isn't counted among the other states. The atoms that count as magnetic here are 1/4 of the Sc."]}}